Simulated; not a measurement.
{"formula": "La8RhGe5", "space_group": "I-4", "property": "electric field gradients and quadrupole couplings", "method": {"name": "r²SCAN", "program": "dft", "known_error": "In our tests on 74 crystals, none a known magnet or with a U, 83 quadrupole couplings lay typically 10% from the measured ones, but small ones can be far off, and in four salts with nearly degenerate d orbitals Fe's Mössbauer splittings were mostly 1.6 to 3 times too large."}, "notes": ["The gradients are for atoms at rest. Vzz is the tensor's principal value of largest size. A coupling is the size of eQVzz/h, for the isotope's tabulated quadrupole moment Q (Stone, IAEA, INDC(NDS)-0833, 2021). A site's number counts its element's sites in the structure's order.", "The gradients are those of the magnetic state, whose order, uneven filling of the orbitals or slight distortion can give a site a gradient or an asymmetry that the structure's symmetry forbids. Where it makes a site's atoms differ, the largest is given. An NQR line leaves out the hyperfine field of that order, which would split it."], "caution": "Some of these results are doubtful; see the notes after them.", "structure": {"cell": {"a": 9.267, "c": 9.494}, "sites": [["La", "8g", 0.0624, 0.3002, 0.9437], ["La", "8g", 0.0668, 0.1838, 0.3161], ["Rh", "2a", 0, 0, 0], ["Ge", "2c", 0, 0.5, 0.25], ["Ge", "8g", 0.1205, 0.251, 0.6257]], "relaxed_in": "r²SCAN", "starting_structure": "a calculated one from the Alexandria database"}, "values": {"sites": {"La1": {"Vzz_1e21_V_per_m2": 8.26, "asymmetry": 0.82, "Vzz_axis": "at 24° to its shortest bond (to Rh)", "isotope": "139La", "quadrupole_coupling_size_MHz": 41.1, "highest_NQR_line_MHz": 8.18}, "La2": {"Vzz_1e21_V_per_m2": -5.27, "asymmetry": 0.78, "Vzz_axis": "at 72° to its shortest bond (to Ge)", "isotope": "139La", "quadrupole_coupling_size_MHz": 26.3, "highest_NQR_line_MHz": 5.26}, "Rh": {"Vzz_1e21_V_per_m2": -18.2, "asymmetry": 0.0}, "Ge1": {"Vzz_1e21_V_per_m2": 5.63, "asymmetry": 0.0, "isotope": "73Ge", "quadrupole_coupling_size_MHz": 26.7, "highest_NQR_line_MHz": 4.45}, "Ge2": {"Vzz_1e21_V_per_m2": 4.25, "asymmetry": 0.69, "isotope": "73Ge", "quadrupole_coupling_size_MHz": 20.1, "highest_NQR_line_MHz": 3.22}}}, "ground_state": {"method": "r²SCAN", "program": "dft", "energy_above_hull_meV_per_atom": 37, "magnetic_order": "ferromagnetic", "kind_of_order_is_decided_in_this_method": false}, "notes_on_the_results": {"notes": ["At Rh, Ge1 and Ge2, a coarser mesh of k-points may change the gradient by up to a quarter, or by 0.04 × 10²¹ V/m² where it is small.", "Where the asymmetry is near 1, Vzz's sign and axis say little.", "The remaining notes are on the crystal's structure and ground state.", "The magnetic order is undecided, since no order with opposed spins was tried. DFT often gives a metal weak moments that the real one lacks, so this one's may not be real."]}, "run_times": {"this_property": ["r²SCAN single point with electric field gradients, 2 runs (14 atoms, spin-polarised): 76 s (6×6×6 k-mesh) and 3.2 min (500 k-points) on 16 vCPUs."]}}